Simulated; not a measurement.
{"formula": "Cu2ZrSeS2", "space_group": "C2/m", "property": "Seebeck coefficient against doping and temperature", "of": {"carriers": "holes"}, "method": {"name": "Boltzmann equation at a constant relaxation time, on r²SCAN's bands with spin–orbit coupling", "program": "The DFT code and BoltzTraP2 26.3.1", "known_error": "In our tests on 18 doped crystals with gaps under 1 eV in r²SCAN, it missed 76 measured coefficients by 24 μV/K in the median, and nine in ten by under 100. Our checks add no k-points between the lines that a note describes, so a value can occasionally be off by several times what they show, above all where many bands cross near an edge, as in a supercell."}, "notes": ["Each mass is that of one parabolic band with as many holes and the same conductivity or Seebeck coefficient. Those are of the holes alone, and count the undoped crystal's own among them.", "The values without an axis are for grains of all orientations side by side. In so low a symmetry the axes are the conductivity's principal ones, which are found anew at each doping and temperature.", "While one sign of carrier conducts, the coefficient depends on how the relaxation time changes with energy, and not on its length. The second set of values has scattering in proportion to the density of states, which in doped crystals missed measurements by more, nearly always falling short, and sometimes had the wrong sign.", "Doping only moves the Fermi level in the static crystal's bands, which is crude at 10²¹ per cm³. Phonon drag and polarons are left out, and whether the crystal can be so doped or so heated isn't calculated.", "The remaining notes are on the crystal's structure and ground state.", "r²SCAN puts Cu's and Ag's filled d levels too high, so such a compound's gap is typically 0.6 to 1.1 eV too narrow, and can close."], "caution": "Some of these results are doubtful; see the notes after them.", "structure": {"cell": {"a": 18.874, "b": 3.809, "c": 6.8, "beta": 98.13}, "sites": [["Cu", "4i", 0.0443, 0, 0.1711], ["Cu", "4i", 0.2931, 0, 0.5617], ["Zr", "4i", 0.3563, 0, 0.9635], ["Se", "4i", 0.2463, 0, 0.2177], ["S", "4i", 0.0801, 0, 0.8468], ["S", "4i", 0.4136, 0, 0.6633]], "relaxed_in": "r²SCAN", "starting_structure": "a calculated one from the Open Quantum Materials Database"}, "values": {"net_doping_per_cm3": [1e+18, 1e+19, 1e+20, 1e+21], "seebeck_coefficient_microvolt_per_K": {"300 K": [460, 267, 116, 63], "600 K": [578, 403, 227, 114], "900 K": [48, 419, 306, 155]}, "seebeck_coefficient_with_scattering_by_density_of_states_microvolt_per_K": {"300 K": [398, 204, 38, -1], "600 K": [480, 299, 114, 12], "900 K": [-1, 304, 181, 43]}, "seebeck_coefficient_by_axis_microvolt_per_K": {"best conducting": {"300 K": [457, 263, 105, 61], "600 K": [560, 387, 210, 116], "900 K": [-20, 394, 298, 160]}, "second": {"300 K": [470, 279, 151, 60], "600 K": [625, 441, 262, 110], "900 K": [174, 476, 322, 147]}, "third": {"300 K": [466, 273, 117, 75], "600 K": [576, 410, 234, 117], "900 K": [177, 416, 309, 153]}}, "conductivity_over_relaxation_time_1e18_per_ohm_m_s": {"300 K": [0.044, 0.43, 3.6, 19], "600 K": [0.031, 0.3, 2.7, 18], "900 K": [0.12, 0.25, 2.1, 16]}, "conductivity_over_relaxation_time_by_axis_1e18_per_ohm_m_s": {"best conducting": {"300 K": [0.09, 0.88, 7.1, 29], "600 K": [0.06, 0.57, 5.0, 29], "900 K": [0.23, 0.45, 3.7, 27]}, "second": {"300 K": [0.024, 0.24, 2.2, 21], "600 K": [0.022, 0.21, 2.1, 18], "900 K": [0.077, 0.19, 1.8, 15]}, "third": {"300 K": [0.017, 0.17, 1.4, 8.9], "600 K": [0.013, 0.12, 1.1, 8.0], "900 K": [0.048, 0.1, 0.88, 7.0]}}, "undoped_seebeck_coefficient_microvolt_per_K": {"300 K": 134, "600 K": -26, "900 K": -60}, "undoped_seebeck_coefficient_with_scattering_by_density_of_states_microvolt_per_K": {"300 K": 368, "600 K": 39, "900 K": -90}, "undoped_seebeck_coefficient_by_axis_microvolt_per_K": {"best conducting": {"300 K": 171, "600 K": -70, "900 K": -126}, "second": {"300 K": -220, "600 K": -28, "900 K": 29}, "third": {"300 K": 405, "600 K": 184, "900 K": 141}}, "undoped_conductivity_over_relaxation_time_1e18_per_ohm_m_s": {"300 K": 3.6e-06, "600 K": 0.0072, "900 K": 0.12}, "undoped_conductivity_over_relaxation_time_by_axis_1e18_per_ohm_m_s": {"best conducting": {"300 K": 7.2e-06, "600 K": 0.014, "900 K": 0.24}, "second": {"300 K": 2e-06, "600 K": 0.0044, "900 K": 0.075}, "third": {"300 K": 1.6e-06, "600 K": 0.0029, "900 K": 0.046}}, "undoped_carriers_of_each_sign_per_cm3": {"300 K": 45000000000000.0, "600 K": 1.1e+17, "900 K": 2.3e+18}, "fermi_level_below_the_valence_band_top_eV": {"300 K": [-0.07, -0.01, 0.08, 0.23], "600 K": [-0.22, -0.1, 0.03, 0.21], "900 K": [-0.33, -0.23, -0.05, 0.17]}, "conductivity_mass_in_electron_masses": {"300 K": [0.64, 0.66, 0.79, 1.4], "600 K": [0.92, 0.93, 1.0, 1.6], "900 K": [1.3, 1.3, 1.3, 1.7]}, "seebeck_mass_in_electron_masses": {"300 K": [0.77, 0.78, 0.93, 2.1], "600 K": [1.1, 1.2, 1.3, 2.1], "900 K": [1.6, 1.6, 1.7, 2.1]}, "highest_power_factor_over_relaxation_time_1e10_W_per_m_K2_s": {"300 K": 7.7, "600 K": 24, "900 K": 39}, "doping_at_that_power_factor_per_cm3": {"300 K": 1e+21, "600 K": 1e+21, "900 K": 1e+21}, "seebeck_coefficient_at_that_power_factor_microvolt_per_K": {"300 K": 63, "600 K": 114, "900 K": 155}, "with_a_coefficient_of_at_least_100_microvolt_per_K": {"highest_power_factor_over_relaxation_time_1e10_W_per_m_K2_s": {"300 K": 5.1}, "doping_at_that_power_factor_per_cm3": {"300 K": 2e+20}, "seebeck_coefficient_at_that_power_factor_microvolt_per_K": {"300 K": 100}}, "gap_of_these_bands_eV": 0.67}, "ground_state": {"method": "r²SCAN", "program": "dft", "energy_above_hull_meV_per_atom": 2, "magnetic_order": "none"}, "notes_on_the_results": {"notes": ["The undoped crystal's own electrons and holes change the coefficient by 10 μV/K or more up to 10¹⁸ per cm³ at 600 K and up to 10¹⁹ at 900 K, and the second set's often at heavier doping and lower temperature too. Those values hang on the gap, and on giving electrons and holes the same relaxation time. r²SCAN usually makes a gap too narrow. HSE06 gives these bands a gap of 1.23 eV.", "The bands have a gap of 0.67 eV, against a gap of 0.69 eV without spin–orbit coupling.", "Within 0.3 eV of their top, the valence bands have maxima at Γ (one valley), at a point near k = (0.01, 0.16, 0) (2 valleys, 0.13 eV lower) and at a point near k = (0.62, 0, −0.12) (2 valleys, 0.22 eV lower). Here k is in the reciprocal axes of the conventional cell. Valleys with a barrier of under 15 meV between them count as one. Where two bands cross, the interpolation can make the crossing look like a valley.", "The sums count the calculated bands' states within 1.2 eV of the band edges, with BoltzTraP2's limit on the Fermi function's argument (fd._FD_XMAX) set to 60. For the second set, our script finds the mean squared velocity at each energy in bins of 0.005 meV, on up to eight randomly shifted k-meshes.", "BoltzTraP2 interpolated the bands from 992 k-points that symmetry leaves distinct, and misses further points near the edges by about 2 meV. The crystal's lattice planes lie up to 9.3 Å apart, so each k-point near a band edge was put on a line of 16 across the zone, at right angles to those planes. As a check, the sums were repeated with lines of half as many, and with a Fourier series that is smoother from one line to the next, each time with other random shifts. That changes the given tables of Seebeck coefficients and conductivities by 2% or less, with a coefficient's size taken as at least 86 μV/K and at most 500.", "The undoped values hang on the gap, and the coefficient above all on the assumption that electrons and holes have the same relaxation time. At 600 K the two sets disagree even in its sign, so the bands alone don't settle it. At 300 K they hold only for a perfect crystal, since a real one's defects can outnumber so few carriers.", "The highest power factor is sought among the dopings of 10¹⁷ to 10²¹ per cm³ that give the coefficient the carriers' own sign, and leave the Fermi level within 0.5 eV of the gap. At 300, 600 and 900 K it is still rising at one of those limits. At 300 K its coefficient is under 100 μV/K in size, so the carriers' own conduction of heat would leave a poor thermoelectric."]}, "run_times": {"this_property": ["r²SCAN+SOC single point with band energies, 3 runs (12 atoms, 100 k-points): from 36 s (bands at 51 k-points) to 66 s (bands at 141 k-points) on 16 vCPUs (Intel Xeon), summing to 2.8 min.", "r²SCAN+SOC single point with band energies, 3 runs (12 atoms, 100 k-points): from 1.7 min (bands at 248 k-points) to 2.4 min (bands at 247 k-points) on 16 vCPUs (Intel Xeon), summing to 6.0 min.", "BoltzTraP2, band interpolation and Boltzmann transport, 3 runs (12 atoms, 11 bands): from 17 s (504 irreducible k-points) to 26 s (992 irreducible k-points) on 4 vCPUs (AMD EPYC), summing to 63 s.", "BoltzTraP2, band interpolation and search for valleys (12 atoms, 11 bands, 255 irreducible k-points): 2 s on 4 vCPUs (AMD EPYC).", "Together these used 2.4 vCPU-hours."]}}